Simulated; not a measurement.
{"formula": "Na5MnI8", "space_group": "Cmmm", "property": "magnetic ordering temperature, exchange couplings and magnons", "method": {"name": "r²SCAN+U+rVV10 (U = 1.7 eV on Mn) fit to collinear orders' energies, with a classical Monte Carlo", "program": "The DFT code and UppASD 6.0.2", "known_error": "On oxides and fluorides with a U it was mostly too low, and came within a quarter of the measured ordering temperature for 7 of 9 in our first test but only 1 of 11 in a second, where it gave 0.1 to 2 times the measured one, and it was far too high for a ferromagnetic iodide."}, "notes": ["These values belong to the calculated collinear order, which may well not be the real one, and another order would have others.", "The couplings are from the energies of collinear orders, with the relaxed crystal held. 10 runs were made, in cells of up to 28 atoms. The k-meshes have 24 points.", "The Curie–Weiss temperature is much rougher than an ordering temperature, and can have the wrong sign where couplings compete.", "With the same couplings, quantum spins S would have mean-field and Curie–Weiss temperatures (S + 1)/S times as large as these classical ones.", "With a U the couplings and magnons may still be too strong. Classical spins order too low, which can hide that in the temperature.", "The values leave out spin–orbit coupling.", "The remaining notes are on the crystal's structure and ground state.", "In our tests on five chlorides and bromides, the gap in r²SCAN with a U was up to 1.5 eV too narrow.", "With spin–orbit coupling a gap in r²SCAN+U+rVV10 is usually too narrow, so it needn't be nearer the real one than the gap without.", "r²SCAN+U+rVV10 can choose the wrong magnetic order, or give one to a crystal that really has none."], "caution": "Some of these results are doubtful; see the notes after them.", "values": {"curie_temperature_K": null}, "structure": {"cell": {"a": 8.807, "b": 12.659, "c": 8.865}, "sites": [["Na", "2a", 0, 0, 0], ["Na", "8m", 0.25, 0.25, 0.2482], ["Mn", "2d", 0, 0, 0.5], ["I", "4i", 0, 0.2612, 0], ["I", "4j", 0, 0.2377, 0.5], ["I", "8o", 0.227, 0, 0.2798]], "relaxed_in": "r²SCAN+U+rVV10 (U = 1.7 eV on Mn)", "starting_structure": "a calculated one, made by putting other elements into a structure from the Materials Project or the Crystallography Open Database and relaxing it with the learned potential PET-OMat"}, "ground_state": {"method": "r²SCAN+U+rVV10", "program": "dft", "energy_above_hull_meV_per_atom": 60, "magnetic_order": "ferromagnetic", "kind_of_order_is_decided_in_this_method": false}, "notes_on_the_results": {"notes": ["The fit is too poor for any of the figures below to be given as a value. Such a misfit comes from couplings of more than two spins, from orbitals that are filled differently in different orders, or from longer couplings than could be fitted.", "They are fitted to E = −Σ J e·e over pairs of unit vectors, so a positive J favours parallel spins. There are 3 couplings, out to 8.9 Å, which take in those of longer bonds. Of the couplings, 2 are too small to tell from none, and taken as none. The fit misses the energies by 0.53 meV per spin, where those energies span 2.0 meV per spin. The spins are Mn 4.0 μB, by the orders' net moments.", "The chief couplings in meV, each with the first atom's number of such neighbours: Mn–Mn +0.69 (2 at 8.87 Å).", "All of one atom's couplings add up to: Mn +1.38 meV.", "In the model this order is stable against every small turn, so no spiral, canting or other order lies lower.", "In a classical Monte Carlo (UppASD) it orders at 0.16 K, against 5.3 K in mean field. Its couplings of over a twentieth of the strongest join the spins only into chains. The Monte Carlo's figure then rests on what little holds the order together, and on the shape of the sample that was simulated, so it isn't given as a value. Whether and where the real crystal orders would also depend on quantum fluctuations and on the anisotropy, which is left out. The Curie–Weiss temperature is +5.3 K for these classical spins.", "Magnons, by UppASD's linear spin-wave theory without anisotropy: their band is 1.4 meV wide, and the long waves depend too much on distant couplings to be settled.", "The remaining notes are on the crystal's structure and ground state.", "The magnetic order is undecided, since the lowest states are too close to rank with confidence."]}, "run_times": {"this_property": ["r²SCAN+U+rVV10 single point, 10 runs (28 atoms, 24 k-points, spin-polarised): 14 to 46 s each on 16 vCPUs, summing to 4.6 min.", "UppASD, classical Heisenberg Monte Carlo temperature scan with the model's ground state and spin waves (1 spin and 1 coupling per cell, supercells of some thousands of spins): 21 s on 16 vCPUs (AMD EPYC).", "Together these used 79 vCPU-minutes."]}}